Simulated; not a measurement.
{"material": "amorphous Ni₆₇Zr₃₃", "nominal_atomic_percent": {"Ni": 67.0, "Zr": 33.0}, "how_its_cells_were_made": "The learned potential PET-MAD-S 1.6 cooled 6 melts of about 100 atoms (starting temperature 1800 to 2000 K) at 14 to 16 K/ps, with its pressure corrected to DFT's, to 45% of their starting temperature, and then to 300 K in a few ps. VASP, in r²SCAN at one k-point, without spin, then relaxed each glass's atoms and volume at 0 K. So fast a quench leaves more disorder than a real glass has, and the composition may really crystallise or unmix.", "cell": "Number 1 of 6. One cell's values scatter about the glass's.", "atoms_in_the_cell": {"Ni": 67, "Zr": 33}, "structure": {"method": "A learned potential's quench, relaxed in r²SCAN by VASP.", "cubic_cell_side_angstrom": 11.256, "positions_angstrom": {"Ni": [[9.48, 0.17, 8.17], [7.88, 6.03, 2.07], [3.65, 7.33, 11.04], [3.77, 5.89, 1.9], [10.7, 7.37, 7.24], [7.09, 1.87, 1.71], [0.15, 4.67, 0.4], [3.81, 6.51, 8.52], [4.25, 5.47, 6.36], [2.22, 5.58, 10.52], [0.03, 1.86, 0.7], [4.53, 5.08, 10.57], [6.92, 3.66, 3.45], [0.67, 9.71, 1.44], [0.52, 0.77, 7.95], [10.33, 6.04, 2.38], [2.37, 9.34, 10.81], [0.93, 2.88, 7.12], [7.17, 8.98, 5.21], [10.99, 6.33, 4.91], [0.02, 9.68, 7.87], [2.2, 4.21, 5.53], [9.85, 11.03, 1.16], [6.7, 2.94, 10.45], [1.52, 10.44, 3.6], [7.48, 8.37, 9.78], [6.55, 2.65, 6.0], [5.51, 10.48, 4.41], [4.31, 2.04, 1.99], [4.87, 8.36, 4.82], [5.35, 11.03, 2.18], [1.92, 6.27, 6.58], [2.8, 1.68, 8.14], [5.89, 6.66, 9.44], [3.62, 0.54, 3.65], [9.29, 10.64, 5.21], [11.22, 5.75, 9.49], [4.57, 0.89, 5.87], [11.12, 3.57, 2.48], [4.19, 3.1, 6.73], [1.88, 1.72, 10.29], [10.44, 9.82, 3.26], [10.34, 8.04, 9.71], [6.45, 8.74, 2.76], [4.53, 9.56, 0.61], [9.5, 6.14, 0.01], [3.47, 0.08, 9.95], [9.06, 9.98, 10.16], [8.36, 4.11, 7.08], [7.79, 2.0, 8.21], [8.58, 6.49, 6.16], [6.62, 4.96, 5.71], [4.13, 2.68, 10.14], [0.13, 3.32, 4.81], [0.26, 10.9, 5.75], [3.32, 6.53, 4.49], [3.25, 10.09, 5.25], [1.98, 2.45, 3.12], [8.38, 1.86, 4.16], [7.13, 10.72, 8.91], [8.79, 3.83, 9.52], [5.24, 9.89, 6.87], [7.27, 5.26, 10.9], [3.49, 8.1, 6.76], [7.07, 10.02, 0.35], [0.6, 7.92, 3.04], [5.94, 1.49, 3.87]], "Zr": [[7.19, 0.25, 6.12], [8.78, 9.06, 7.4], [8.58, 6.27, 8.83], [2.65, 4.3, 8.42], [10.84, 4.92, 7.04], [5.5, 0.8, 11.25], [8.95, 3.73, 1.13], [5.32, 1.2, 8.28], [0.87, 7.25, 0.58], [2.42, 0.28, 1.3], [4.33, 3.58, 4.22], [2.62, 10.46, 7.66], [2.38, 3.5, 0.78], [1.59, 7.72, 8.84], [7.88, 10.86, 2.94], [1.48, 5.36, 3.27], [2.04, 1.41, 5.46], [8.57, 1.13, 10.58], [1.15, 8.48, 5.49], [9.77, 1.95, 6.41], [9.05, 4.58, 4.29], [9.18, 8.46, 0.99], [9.09, 7.88, 4.08], [10.78, 1.13, 3.27], [6.0, 4.28, 8.33], [6.05, 7.36, 0.65], [5.65, 4.11, 1.3], [4.92, 9.12, 9.37], [5.95, 6.34, 3.75], [6.07, 7.26, 6.91], [0.24, 10.77, 10.28], [11.11, 2.93, 9.62], [3.34, 8.52, 2.61]]}}, "density": {"method": "The volume that VASP's r²SCAN gave after the learned potential's quench.", "known_error": "Against 31 measured amorphous metals it was 3% high on average, and its root-mean-square error in a change was 9%.", "g_per_cm3": 8.08}, "resistivity": {"method": "Calculated by the Kubo–Greenwood formula, in r²SCAN without spin, by our plane-wave PAW DFT code, at 500 eV on a shifted 3×3×3 mesh. The formula's delta function is broadened to a half-width of 0.1 eV at 1/e of its height. The conductivity is averaged over the axes. The structure is VASP's relaxed one, with no thermal motion, so the temperature enters only by the Fermi function. Spin–orbit coupling, localisation beyond the cell, and a real sample's impurities, voids and surfaces are left out.", "known_error": "It narrowly missed our bar on 93 measured amorphous metals with under 40% of Mn, Fe and Co. It was about 10% low on average, and the root-mean-square error of the logarithm was 26% (32% among films), against 53% for one constant. By a split made afterwards, the 71 that are based on transition metals give 21% against 28%, with 83% of clearly different pairs in the right order, where our bar is 85%. All ten that measure over 300 µΩ cm came out at 0.4 to 0.7 of that. Only one of the 93 held nitrogen, and none was a boride or phosphide of an early transition metal.", "cautions": ["Some of these results are doubtful; see the notes after them."], "at_300_k_microohm_cm": 181.0, "at_other_broadenings_microohm_cm": {"0.05 eV": 184.0, "0.2 eV": 172.0, "0.4 eV": 162.0}, "notes_on_the_results": {"cautions": ["In this cell, the program found no broadening at which the conductivity is level at 300 K.", "Among the checked alloys that were calculated at 100 to 200 µΩ cm, one constant did as well as this method (22%), so a small difference from another such alloy may not be real."]}}, "density_of_states": {"method": "Our sums over the same levels, in r²SCAN without spin, by our plane-wave PAW DFT code, each broadened by exp(−x²/s²) with s = 0.15 eV, and counting both spins.", "known_error": "It wasn't checked against measurements. A measured Sommerfeld coefficient is larger than the bare one, by the electrons' coupling to vibrations and spins.", "at_the_fermi_level_per_ev_and_atom": 0.71}, "run_times": ["r²SCAN ground state and Kubo–Greenwood sums in our DFT code (100 atoms): 316 s on 16 vCPUs (AMD EPYC)."]}